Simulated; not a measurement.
{"formula": "LiScAgIn", "space_group": "F-43m", "property": "Bader charges", "method": {"name": "r²SCAN, with Bader's analysis of the density", "program": "our DFT code", "known_error": "In our tests on over 100 crystals, our DFT code's and VASP's mean charges of an element differed by 0.01 e in the median, and by about 0.3 e at most, in perchlorates, where our DFT code's match a calculation with all the electrons."}, "notes": ["A Bader charge is not an oxidation state: in a salt it's usually smaller, and in an alloy it also counts how the atoms share the space.", "Our own script averages the atoms' charges, and gives any maximum of the density on a bond between two like atoms of a non-metal or metalloid to those atoms.", "Electrons between the atoms, as in an electride, count as an atom's unless the density has a maximum there."], "caution": "The crystal's structure or ground state is in some doubt; see the notes after the results.", "values": {"mean_charges_e": {"Li": 0.84, "Sc": 1.44, "Ag": -1.43, "In": -0.85}, "mean_basin_volumes_Å3": {"Li": 3.6, "Sc": 13.2, "Ag": 27.2, "In": 29.2}}, "structure": {"cell": {"a": 6.643}, "sites": [["Li", "4a", 0, 0, 0], ["Sc", "4c", 0.25, 0.25, 0.25], ["Ag", "4b", 0.5, 0.5, 0.5], ["In", "4d", 0.75, 0.75, 0.75]], "relaxed_in": "r²SCAN", "starting_structure": "a calculated one from the Open Quantum Materials Database"}, "ground_state": {"method": "r²SCAN", "program": "our DFT code", "energy_above_hull_meV_per_atom": 0, "magnetic_order": "none"}, "notes_on_the_results": {"notes": ["The remaining notes are on the crystal's structure and ground state.", "The ground state's bands, in r²SCAN, touch or overlap only slightly, and that functional can close a real gap."]}, "run_times": {"this_property": ["Our DFT code, r²SCAN single point with Bader charges (4 atoms, 14×14×14 k-mesh): 8 s on 4 vCPUs (Intel Xeon)."]}}